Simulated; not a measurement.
{"formula": "Ca6HfO8", "space_group": "Fm-3m", "property": "effective masses", "method": {"name": "r²SCAN without spin–orbit coupling or phonons, as the bare bands' conductivity masses, averaged over each edge's carriers at 300 K", "program": "The DFT code and BoltzTraP2 26.3.1"}, "notes": ["The distance to the next band is the least at one k-point, among the states within 0.1 eV of the edge.", "Spin–orbit coupling splits a degenerate valence top, and in our tests on nine cubic crystals made the holes' density-of-states mass 1.8 times lighter.", "The remaining notes are on the crystal's structure and ground state.", "The gap in r²SCAN is typically 20 to 30% too narrow, by our tests."], "caution": "Some of these results are doubtful; see the notes after them.", "structure": {"cell": {"a": 9.529}, "sites": [["Ca", "24d", 0, 0.25, 0.25], ["Hf", "4a", 0, 0, 0], ["O", "8c", 0.25, 0.25, 0.25], ["O", "24e", 0.2202, 0, 0]], "relaxed_in": "r²SCAN", "starting_structure": "a calculated one from the Materials Project"}, "values": {"electron_mass_mₑ": 0.77, "electron_density_of_states_mass_mₑ": 1.7, "effective_density_of_conduction_states_at_300_K_per_cm3": 5.4e+19, "conduction_bottom_at": "Γ", "distance_to_the_next_conduction_band_eV": 0.0, "hole_mass_mₑ": 3.8, "hole_density_of_states_mass_mₑ": 8.5, "effective_density_of_valence_states_at_300_K_per_cm3": 6.2e+20, "valence_top_at": "Γ", "distance_to_the_next_valence_band_eV": 0.0}, "ground_state": {"method": "r²SCAN", "program": "dft", "energy_above_hull_meV_per_atom": 12, "magnetic_order": "none"}, "notes_on_the_results": {"notes": ["Three bands meet at the conduction bottom.", "Three bands meet at the valence top."], "on_the_method": {"known_error": "We have no test on bands as narrow as its holes', whose masses depend strongly on the functional, and whose real carriers often hop as small polarons, while in our tests the electrons' masses of 12 semiconductors were 8% off HSE06's."}}, "run_times": {"this_property": ["r²SCAN single point with band energies, 2 runs (15 atoms, 4×4×4 k-mesh): 6 s (bands at 16 k-points) and 7 s (bands at 23 k-points) on 4 vCPUs (AMD EPYC).", "r²SCAN single point with band energies, 4 runs (15 atoms, 4×4×4 k-mesh): from 7 s (bands at 80 k-points) to 23 s (bands at 320 k-points) on 16 vCPUs (AMD EPYC), summing to 59 s.", "BoltzTraP2, band interpolation and Boltzmann transport (15 atoms, 12 bands, 205 irreducible k-points): 10 s on 4 vCPUs (AMD EPYC).", "Together these used 17 vCPU-minutes."]}}